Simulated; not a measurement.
{"formula": "Ag6Ge2O7", "space_group": "P2_1", "property": "elastic stiffness", "method": {"name": "r²SCAN, from the stresses under strains of about 1% with the atoms relaxed, at 0 K", "program": "dft", "known_error": "In our tests of r²SCAN on semiconductors and insulators without moments, the bulk modulus was typically 6% from the measured one (167 crystals), and the shear modulus 4%, mostly too high (57). The strained cells have tetrahedra with Blöchl's correction."}, "notes": ["The constants are the independent ones, in Voigt's notation, with x along a and y in the plane of a and b.", "The first three moduli are a polycrystal's, as Hill's means of Reuss's and Voigt's bounds, and they give the sound speeds and the Debye temperature. The hydrostatic bulk modulus is a single crystal's, in the limit of zero pressure. The minimum conductivity is Cahill's estimate of what vibrations alone would carry in the same solid fully disordered, at high temperature, and isn't the crystal's.", "An elastically stable crystal can still have unstable vibrations.", "The remaining notes are on the crystal's structure and ground state.", "r²SCAN puts Cu's and Ag's filled d levels too high, so such a compound's gap is typically 0.8 to 1.5 eV too narrow, and can close."], "structure": {"cell": {"a": 5.397, "b": 10.104, "c": 15.996, "beta": 89.58}, "sites": [["Ag", "2a", 0.1785, 0, 0.4241], ["Ag", "2a", 0.2716, 0.8096, 0.5844], ["Ag", "2a", 0.2798, 0.5068, 0.178], ["Ag", "2a", 0.2787, 0.0493, 0.2055], ["Ag", "2a", 0.2582, 0.3035, 0.8479], ["Ag", "2a", 0.2795, 0.0194, 0.9234], ["Ag", "2a", 0.2974, 0.8484, 0.0734], ["Ag", "2a", 0.2802, 0.0207, 0.6958], ["Ag", "2a", 0.3023, 0.2921, 0.0511], ["Ag", "2a", 0.2981, 0.3018, 0.3123], ["Ag", "2a", 0.2982, 0.2495, 0.5143], ["Ag", "2a", 0.3089, 0.5159, 0.6735], ["Ge", "2a", 0.2234, 0.7596, 0.8045], ["Ge", "2a", 0.2294, 0.5756, 0.9702], ["Ge", "2a", 0.2446, 0.5551, 0.4351], ["Ge", "2a", 0.289, 0.772, 0.2957], ["O", "2a", 0.0825, 0.8715, 0.2412], ["O", "2a", 0.0907, 0.677, 0.8917], ["O", "2a", 0.107, 0.6891, 0.7137], ["O", "2a", 0.1165, 0.6455, 0.3494], ["O", "2a", 0.1221, 0.6177, 0.528], ["O", "2a", 0.1118, 0.4155, 0.9554], ["O", "2a", 0.1348, 0.6399, 0.0662], ["O", "2a", 0.1286, 0.9262, 0.8119], ["O", "2a", 0.1431, 0.3902, 0.4236], ["O", "2a", 0.4308, 0.0596, 0.5683], ["O", "2a", 0.447, 0.8631, 0.3742], ["O", "2a", 0.4455, 0.0708, 0.0427], ["O", "2a", 0.4497, 0.2494, 0.1895], ["O", "2a", 0.5008, 0.6879, 0.2311]], "relaxed_in": "r²SCAN", "starting_structure": "a calculated one from the Materials Project"}, "values": {"bulk_modulus_GPa": 67.8, "shear_modulus_GPa": 14.4, "young_modulus_GPa": 40.4, "poisson_ratio": 0.4, "elastically_stable": true, "elastic_constants_GPa": {"C11": 84.8, "C12": 59.7, "C13": 57.8, "C22": 87.0, "C23": 66.2, "C33": 79.8, "C44": 30.8, "C55": 11.9, "C66": 13.8, "C15": 5.4, "C25": 2.0, "C35": 4.9, "C46": -1.1}, "density_g_per_cm3": 6.89, "hydrostatic_bulk_modulus_GPa": 66.7, "bulk_modulus_bounds_GPa": [66.7, 68.8], "shear_modulus_bounds_GPa": [13.0, 15.8], "universal_anisotropy_index": 1.1, "bulk_over_shear_modulus": 4.7, "young_moduli_along_x_y_z_GPa": [38.0, 28.3, 25.5], "linear_compressibilities_along_x_y_z_per_TPa": [5.91, 2.78, 6.3], "longitudinal_sound_speed_km_per_s": 3.55, "transverse_sound_speed_km_per_s": 1.45, "mean_sound_speed_km_per_s": 1.64, "debye_temperature_K": 200, "minimum_lattice_thermal_conductivity_W_per_m_K": 0.6}, "ground_state": {"method": "r²SCAN", "program": "dft", "energy_above_hull_meV_per_atom": 17, "magnetic_order": "none"}, "run_times": {"this_property": ["r²SCAN relaxation in a fixed cell for the elastic constants, 2 runs (60 atoms, 135 k-points): 8 s (2 steps) and 10 s (8 steps) on one H100 GPU.", "r²SCAN relaxation in a fixed cell for the elastic constants, 7 runs (60 atoms, 135 k-points): from 1.8 min (8 steps) to 6.8 min (9 steps) on 16 vCPUs, summing to 29 min.", "r²SCAN single point for the elastic constants (60 atoms, 135 k-points): 6 s on one H100 GPU.", "Together these used 7.7 vCPU-hours and 24 s of an H100."]}}